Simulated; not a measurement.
{"formula": "C28H24Cd2N6O12", "space_group": "P-1", "property": "spin–orbit splittings at the band edges", "method": {"name": "r²SCAN with spin–orbit coupling", "program": "dft", "known_error": "In our tests on 11 semiconductors with no atom heavier than tellurium, r²SCAN's split-off energies were typically 5% under the measured ones (in Carrier and Wei, arXiv:cond-mat/0403409), while its gaps are usually too narrow, and its spin splittings have had only one test against measurement (Sakano et al., arXiv:1205.3005)."}, "notes": ["The bands, and so the gap, were made self-consistent with spin–orbit coupling, with no atom moved.", "The crystal has an inversion, which with time reversal keeps every level twofold, so no band's spins are split.", "Coordinates of k are in the reciprocal axes of the conventional cell.", "The remaining notes are on the crystal's structure and ground state.", "The gap in r²SCAN+rVV10 is typically 20 to 30% too narrow, by our tests."], "structure": {"cell": {"a": 7.646, "b": 9.205, "c": 11.159, "alpha": 102.71, "beta": 105.83, "gamma": 105.81}, "sites": [["N", "2i", 0.0431, 0.2803, 0.2762], ["N", "2i", 0.1097, 0.3842, 0.6834], ["N", "2i", 0.2228, 0.0212, 0.7953], ["H", "2i", 0.0805, 0.7813, 0.1607], ["H", "2i", 0.1627, 0.4598, 0.0129], ["H", "2i", 0.2431, 0.6269, 0.6139], ["H", "2i", 0.2614, 0.4782, 0.4155], ["H", "2i", 0.3245, 0.052, 0.2243], ["H", "2i", 0.3465, 0.6053, 0.2546], ["H", "2i", 0.3567, 0.2153, 0.7505], ["H", "2i", 0.3477, 0.843, 0.4011], ["H", "2i", 0.4057, 0.7418, 0.5827], ["H", "2i", 0.4477, 0.6181, 0.0159], ["H", "2i", 0.4789, 0.0165, 0.6345], ["H", "2i", 0.5094, 0.2687, 0.1617], ["Cd", "2i", 0.0549, 0.8464, 0.578], ["C", "2i", 0.0159, 0.7388, 0.9519], ["C", "2i", 0.0545, 0.8006, 0.8526], ["C", "2i", 0.1172, 0.8304, 0.0871], ["C", "2i", 0.1306, 0.4114, 0.088], ["C", "2i", 0.1952, 0.9583, 0.8901], ["C", "2i", 0.1825, 0.4203, 0.3112], ["C", "2i", 0.2308, 0.4905, 0.2198], ["C", "2i", 0.2511, 0.9787, 0.1222], ["C", "2i", 0.2937, 0.0457, 0.0253], ["C", "2i", 0.3449, 0.169, 0.8303], ["C", "2i", 0.3569, 0.1375, 0.5094], ["C", "2i", 0.428, 0.2003, 0.0591], ["C", "2i", 0.4527, 0.2624, 0.9611], ["C", "2i", 0.4931, 0.9337, 0.4413], ["O", "2i", 0.0167, 0.7498, 0.3425], ["O", "2i", 0.1456, 0.422, 0.5872], ["O", "2i", 0.1916, 0.0796, 0.5201], ["O", "2i", 0.1971, 0.4756, 0.7967], ["O", "2i", 0.2983, 0.7378, 0.6173], ["O", "2i", 0.396, 0.2423, 0.4571]], "relaxed_in": "r²SCAN+rVV10", "starting_structure": "a measured one from the Crystallography Open Database"}, "values": {"r²SCAN_gap_without_the_coupling_eV": 3.04, "r²SCAN_gap_with_the_coupling_eV": 3.04, "valence_top_at": "zone-boundary point k = (0.5, 0, −0.5)", "conduction_bottom_at": "near k = (0.42, 0.33, −0.33)", "valence_spin_splitting_meV": 0, "valence_spin_splitting_coefficient_α_eV_Å": 0, "conduction_spin_splitting_meV": 0, "conduction_spin_splitting_coefficient_α_eV_Å": 0}, "ground_state": {"method": "r²SCAN+rVV10", "program": "dft", "energy_above_hull_meV_per_atom": 274, "magnetic_order": "none"}, "notes_on_the_results": {"notes": ["Without the coupling, neither edge is a threefold level that lies clear of the other bands, so no split-off energy is given."]}, "run_times": {"this_property": ["r²SCAN single point, 2 runs (72 atoms): 11 s (18 k-points) and 27 s (60 k-points) on 16 vCPUs (AMD EPYC).", "r²SCAN single point with band energies, 2 runs (72 atoms, 18 k-points): 24 s (bands at 52 k-points) and 28 s (bands at 84 k-points) on 16 vCPUs (AMD EPYC).", "r²SCAN+SOC single point with band energies (72 atoms, 18 k-points, with a search for the band edges over many further k-points): 39 s on 16 vCPUs (AMD EPYC).", "Together these used 34 vCPU-minutes."]}}